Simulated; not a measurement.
{"formula": "GaPuF6", "space_group": "Fm-3m", "property": "Bader charges", "method": {"name": "r²SCAN+U (U = 1 eV on Pu), with Bader's analysis of the density", "program": "our DFT code", "known_error": "In our tests on over 100 crystals, our DFT code's and VASP's mean charges of an element differed by 0.01 e in the median, and by about 0.3 e at most, in perchlorates, where our DFT code's match a calculation with all the electrons."}, "notes": ["A Bader charge is not an oxidation state: in a salt it's usually smaller, and in an alloy it also counts how the atoms share the space.", "Our own script averages the atoms' charges, and gives any maximum of the density on a bond between two like atoms of a non-metal or metalloid to those atoms.", "The values leave out spin–orbit coupling.", "The remaining notes are on the crystal's structure and ground state.", "With spin–orbit coupling a gap in r²SCAN+U is usually too narrow, so it needn't be nearer the real one than the gap without.", "r²SCAN+U can choose the wrong magnetic order, or give one to a crystal that really has none."], "caution": "The crystal's structure or ground state is in some doubt; see the notes after the results.", "values": {"mean_charges_e": {"Ga": 2.24, "Pu": 2.39, "F": -0.77}, "mean_basin_volumes_Å3": {"Ga": 6.4, "Pu": 19.6, "F": 16.7}}, "structure": {"cell": {"a": 8.364}, "sites": [["Ga", "4a", 0, 0, 0], ["Pu", "4b", 0.5, 0.5, 0.5], ["F", "24e", 0.2258, 0, 0]], "relaxed_in": "r²SCAN+U (U = 1 eV on Pu)", "starting_structure": "a calculated one from the Alexandria database"}, "ground_state": {"method": "r²SCAN+U", "program": "our DFT code", "energy_above_hull_meV_per_atom": 89, "magnetic_order": "ferromagnetic", "kind_of_order_is_decided_in_this_method": false}, "notes_on_the_results": {"notes": ["The basins leave out 14% of the cell, where the density is under 0.001 electrons per bohr³.", "The remaining notes are on the crystal's structure and ground state.", "The ground state's moments on plutonium are the spins alone, without the orbital moments that spin–orbit coupling brings. The real moments on plutonium, and their order, may be quite different, or they may vanish.", "The magnetic order is undecided, since the lowest states are too close to rank with confidence.", "The gap depends on the order: in r²SCAN+U and on the same k-points, another state, with opposed spins and no net moment, has a gap that is 0.05 eV wider.", "An order of the f orbitals strains the crystal by up to 0.4% and shifts atoms by up to 0.01 Å, which is averaged out in the structure that is given."]}, "run_times": {"this_property": ["Our DFT code, r²SCAN+U single point with Bader charges (8 atoms, 8×8×8 k-mesh, spin-polarised): 70 s on 4 vCPUs (Intel Xeon)."]}}